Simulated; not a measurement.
{"material": "amorphous SiO₂/largely crystalline HfO₂ with an oxide layer of Ti, at 10.9×10¹⁴ cations/cm²", "family": "thinner and thicker dipole layers between amorphous silica and largely crystalline hafnia", "design": {"dopant": "Ti", "codopant": null, "share": 50, "cations": 12}, "added_cations_1e14_per_cm2": {"Ti": 10.88}, "method": "Learned potentials made this structure. NEP89 quenched the two films, and PET-MAD relaxed them, and then, with every mass set to 25 u, melted the middle of the stack at 5000 K, held it at 3200 K for 4.5 ps, cooled it to 1400 K in 9 ps and then to 100 K, and relaxed it. r²SCAN at 500 eV (PAW, Γ point, dipole correction) then relaxed it for up to 12 steps, towards 0.12 eV/Å. Atoms tagged 0 stayed where the potentials put them, and those tagged 2 moved as one body. The undoped stacks' and crystalline oxides' values were calculated beforehand in the DFT code, with the same PAW files. A threshold shift is the vacuum step of a blank, which is the same stack with a layer of HfO₂, less this stack's. The blank's layer has as many cations as this one. What HSE06 adds to the blank is taken from a blank with eight. No cell was tested for whether bonds still join the silica to the hafnia.", "check_against_measurements": "At this dose the method failed its check. With La, Al and Y, mean shifts from the blank were 0.37 V off, where predicting no shift gives 0.29, though the three came out in the measured order. From the stack with no layer, which wasn't the check's zero, they were 0.20 V off. The measured values were interpolated or scaled from other doses, and the other elements and quantities are unchecked at this one. Measured with Ti alone, in other stacks: about +0.25 V for 1 nm of its oxide (Maeng et al., Applied Physics Letters 96, 082905, 2010).", "limits": "There is no silicon channel, gate metal or fixed charge, and the layer was put at the interface by hand. The potentials have no explicit long-range electrostatics. PET-MAD's energies favour large dipoles more than r²SCAN's do, so it probably exaggerates differences between layers. The slab's free faces can set its gap. The melt's height is fixed by an assumed volume for each oxide, which the added thickness mostly repeats.", "note": "This is one small glass. Its step scatters from glass to glass by 0.6 to 1.2 V, depending on the layer, so only the mean of many is a prediction. A state's shares are as the DFT code divides it among the atoms, and another division would give other shares.", "zero_of_the_shifts": "The blank only adds HfO₂ to HfO₂, which should shift nothing, yet its vacuum step lies 0.41 ± 0.05 V from that of the stack with no layer, for an unknown cause. So the zero of these shifts is unsure by about that much, and those from the blank were mostly more negative than the measured ones. This layer's mean shift is negative from the blank and positive from the stack with no layer, so the calculation doesn't show which way it moves a threshold.", "threshold_shift_of_all_cells_V": {"mean": -0.198, "standard_error": 0.073, "cells": 126, "mean_from_the_stack_with_no_layer": 0.211}, "r2SCAN": {"vacuum_step_hafnia_less_silica_eV": -1.948, "slab_gap_eV": 2.944, "highest_filled_state_shares": {"O": 0.94, "Si": 0.0, "Hf": 0.02, "Ti": 0.04}, "lowest_empty_state_shares": {"O": 0.2, "Si": 0.0, "Hf": 0.04, "Ti": 0.76}, "threshold_shift_V": -0.181, "largest_force_left_eV_per_angstrom": 0.098, "dopants": {"Ti": {"effective_coordination_number": 4.56, "oxygen_bond_angstrom": 1.885, "share_of_its_oxygens_on_Si": 0.38, "share_of_its_oxygens_on_Hf": 0.45}}, "Si_O_Si_bridges": 41, "oxygens_on_one_Si": 15, "O_O_bonds": 0}, "structure_from_the_learned_potentials": {"cell_angstrom": [10.5, 10.5, 30.0], "elements": "O Si O O O O O O O O O O O Si Si Si O O Si Si O O O O Si Si O Si Si O Si O Si O O O O Si O Si Si O O O Si O O O O O Si O O O O O O O Si O Si O Si O O Si Si Si Si O O O O Hf O O O Hf O O O Hf O O Hf O O Hf Hf O O Hf O O O O Hf O O O O Hf Hf O Hf O Hf Hf O Hf O O O Hf O O Hf O O Hf O O O Hf Hf O Hf O O O O Hf Hf O O Hf O O O O O Hf O O Ti Ti O Ti O O O Ti Ti Ti O O O O O O Ti O O Ti Ti O O O Ti O O O O Ti O O O O O Ti", "tags": "100110001110111100110010000011100110110001111101011010011110000111001100121121222111221122211111122121222221211212221121221121112212211221112221111111111111111111111111111111111111", "positions_angstrom": [[8.486, 8.648, 12.568], [8.002, 7.991, 5.99], [7.133, 3.147, 7.36], [7.813, 6.568, 9.455], [2.485, 6.272, 10.964], [8.863, 3.274, 5.453], [6.727, 7.056, 5.603], [1.797, 2.548, 8.44], [0.202, 7.335, 11.852], [3.224, 2.723, 12.804], [1.99, 6.315, 13.659], [3.029, 1.208, 6.526], [10.437, 10.055, 11.772], [7.564, 9.785, 13.265], [8.565, 5.06, 15.587], [2.289, 4.218, 17.14], [7.755, 9.486, 5.328], [6.931, 1.698, 5.104], [4.221, 3.05, 11.553], [3.251, 9.64, 11.766], [6.109, 5.636, 7.736], [7.339, 0.576, 7.464], [6.467, 2.438, 17.165], [2.779, 5.827, 8.341], [5.842, 5.8, 6.149], [6.678, 1.872, 8.231], [9.803, 2.257, 7.908], [6.895, 0.259, 5.905], [4.953, 9.181, 9.348], [2.15, 4.585, 19.075], [1.774, 7.033, 12.22], [10.271, 7.116, 8.121], [10.006, 3.238, 6.59], [2.323, 0.401, 11.355], [4.852, 1.644, 11.025], [5.298, 10.439, 5.908], [5.025, 5.883, 10.045], [6.302, 0.942, 10.843], [10.113, 4.796, 7.036], [2.876, 5.554, 6.742], [8.895, 7.682, 8.779], [7.11, 1.93, 9.797], [0.292, 2.076, 10.607], [6.093, 10.112, 9.964], [9.74, 8.605, 11.558], [3.043, 0.305, 15.023], [8.03, 8.326, 7.574], [3.473, 3.918, 10.383], [1.516, 6.285, 6.156], [9.006, 1.771, 16.4], [0.801, 0.513, 10.835], [4.183, 9.732, 8.073], [7.068, 0.431, 12.178], [0.881, 2.665, 5.941], [4.234, 6.1, 6.018], [9.268, 8.623, 10.013], [2.382, 8.513, 12.489], [3.878, 8.879, 10.497], [3.428, 5.487, 9.885], [3.01, 3.944, 6.548], [10.464, 6.344, 6.697], [6.355, 4.455, 5.333], [4.367, 0.51, 7.111], [7.478, 5.559, 14.422], [0.683, 0.224, 9.201], [6.218, 6.459, 9.092], [2.219, 2.569, 6.86], [7.271, 3.165, 5.748], [0.445, 1.843, 8.972], [5.698, 7.925, 8.766], [9.401, 7.14, 5.691], [5.075, 1.674, 8.014], [9.127, 9.521, 19.458], [9.14, 10.104, 24.468], [2.114, 7.322, 19.378], [0.43, 9.993, 21.134], [5.64, 8.641, 23.075], [9.15, 5.792, 20.738], [2.14, 0.864, 22.888], [2.141, 3.389, 23.077], [7.391, 0.898, 24.844], [7.159, 8.733, 19.303], [2.239, 3.214, 15.697], [0.447, 4.73, 20.974], [7.389, 7.522, 23.365], [3.889, 6.149, 24.836], [5.543, 7.402, 19.291], [2.162, 9.988, 16.882], [2.141, 10.106, 24.47], [3.892, 8.957, 24.896], [9.138, 0.858, 22.885], [5.509, 0.657, 20.815], [7.459, 2.056, 21.061], [5.501, 6.189, 16.321], [3.827, 9.97, 20.908], [7.514, 7.271, 20.964], [7.321, 3.308, 19.397], [3.891, 0.898, 24.84], [2.141, 8.639, 23.078], [3.894, 7.176, 21.226], [5.641, 6.115, 22.883], [2.187, 5.884, 20.758], [3.89, 2.274, 23.369], [9.14, 3.384, 23.08], [5.64, 4.858, 24.465], [7.387, 3.708, 24.895], [3.889, 7.525, 23.367], [0.445, 3.297, 19.516], [7.389, 8.956, 24.892], [3.805, 8.522, 19.361], [3.868, 2.025, 21.273], [0.392, 3.705, 24.895], [7.333, 4.723, 20.943], [5.641, 10.107, 24.468], [9.142, 8.636, 23.077], [0.388, 6.146, 24.845], [9.109, 0.55, 20.851], [3.952, 4.659, 20.802], [9.144, 6.108, 22.884], [2.132, 0.679, 20.792], [2.135, 6.113, 22.886], [3.891, 3.708, 24.894], [5.818, 4.613, 18.956], [0.463, 8.55, 19.687], [0.39, 7.519, 23.37], [0.676, 0.928, 16.909], [5.672, 5.944, 20.682], [1.596, 8.448, 15.563], [0.391, 8.955, 24.896], [7.39, 6.149, 24.836], [3.756, 0.812, 17.443], [2.14, 4.857, 24.468], [7.389, 2.271, 23.37], [0.347, 7.239, 21.277], [5.408, 2.05, 19.328], [0.391, 2.27, 23.369], [5.64, 3.391, 23.074], [5.728, 0.42, 15.64], [1.966, 9.897, 19.1], [0.348, 2.016, 21.216], [5.643, 0.865, 22.888], [9.14, 4.856, 24.468], [0.388, 0.896, 24.84], [5.1, 3.828, 15.225], [2.523, 2.031, 14.332], [4.644, 9.821, 14.536], [3.838, 3.746, 17.618], [5.92, 7.006, 14.704], [4.212, 8.073, 14.91], [6.384, 8.854, 13.969], [7.725, 7.885, 17.531], [6.115, 4.218, 13.806], [5.67, 4.473, 16.891], [9.397, 7.479, 17.315], [3.529, 8.615, 17.43], [4.379, 10.18, 12.791], [5.533, 3.797, 12.153], [7.239, 2.737, 14.245], [7.6, 4.628, 16.833], [10.47, 9.031, 17.497], [0.168, 2.563, 15.827], [0.736, 3.607, 17.44], [8.203, 0.11, 14.487], [3.78, 3.284, 19.547], [9.401, 0.34, 17.677], [9.48, 6.367, 15.92], [2.317, 5.723, 16.533], [9.456, 1.608, 19.092], [5.479, 0.852, 17.567], [9.743, 6.855, 19.026], [9.65, 3.942, 15.157], [2.245, 2.156, 19.406], [5.508, 9.948, 19.013], [7.407, 1.492, 15.473], [9.112, 4.212, 19.302], [7.602, 0.041, 17.637], [0.773, 1.808, 14.217], [7.234, 10.047, 20.951], [5.177, 5.997, 13.571], [2.559, 7.053, 15.27]]}, "structure_after_r2SCAN": {"cell_angstrom": [10.5, 10.5, 30.0], "elements": "O Si O O O O O O O O O O O Si Si Si O O Si Si O O O O Si Si O Si Si O Si O Si O O O O Si O Si Si O O O Si O O O O O Si O O O O O O O Si O Si O Si O O Si Si Si Si O O O O Hf O O O Hf O O O Hf O O Hf O O Hf Hf O O Hf O O O O Hf O O O O Hf Hf O Hf O Hf Hf O Hf O O O Hf O O Hf O O Hf O O O Hf Hf O Hf O O O O Hf Hf O O Hf O O O O O Hf O O Ti Ti O Ti O O O Ti Ti Ti O O O O O O Ti O O Ti Ti O O O Ti O O O O Ti O O O O O Ti", "tags": "100110001110111100110010000011100110110001111101011010011110000111001100121121222111221122211111122121222221211212221121221121112212211221112221111111111111111111111111111111111111", "positions_angstrom": [[8.413, 8.782, 12.576], [8.002, 7.991, 5.99], [7.133, 3.147, 7.36], [7.822, 6.562, 9.45], [2.442, 6.351, 10.919], [8.863, 3.274, 5.453], [6.727, 7.056, 5.603], [1.797, 2.548, 8.44], [0.123, 7.432, 11.781], [3.25, 2.905, 12.765], [1.828, 6.41, 13.59], [3.029, 1.208, 6.526], [10.38, 10.133, 11.77], [7.536, 9.966, 13.272], [8.496, 5.442, 15.685], [2.264, 4.757, 17.049], [7.755, 9.486, 5.328], [6.931, 1.698, 5.104], [4.229, 3.165, 11.495], [3.22, 9.703, 11.763], [6.109, 5.636, 7.736], [7.339, 0.576, 7.464], [6.273, 2.836, 16.745], [2.779, 5.827, 8.341], [5.842, 5.8, 6.149], [6.678, 1.872, 8.231], [9.803, 2.257, 7.908], [6.895, 0.259, 5.905], [4.949, 9.207, 9.362], [2.19, 5.246, 18.93], [1.686, 7.109, 12.138], [10.271, 7.116, 8.121], [10.006, 3.238, 6.59], [2.295, 0.46, 11.352], [4.82, 1.736, 11.004], [5.298, 10.439, 5.908], [5.001, 5.93, 10.032], [6.261, 1.022, 10.829], [10.113, 4.796, 7.036], [2.876, 5.554, 6.742], [8.895, 7.682, 8.779], [7.102, 1.975, 9.791], [0.274, 2.123, 10.593], [6.059, 10.172, 9.984], [9.653, 8.705, 11.535], [2.969, 0.644, 14.902], [8.03, 8.326, 7.574], [3.429, 3.979, 10.339], [1.516, 6.285, 6.156], [8.98, 2.245, 16.231], [0.774, 0.568, 10.839], [4.183, 9.732, 8.073], [7.018, 0.57, 12.18], [0.881, 2.665, 5.941], [4.234, 6.1, 6.018], [9.188, 8.687, 9.991], [2.332, 8.571, 12.475], [3.86, 8.933, 10.509], [3.408, 5.546, 9.868], [3.01, 3.944, 6.548], [10.464, 6.344, 6.697], [6.355, 4.455, 5.333], [4.367, 0.51, 7.111], [7.416, 5.854, 14.5], [0.67, 0.243, 9.215], [6.22, 6.474, 9.09], [2.219, 2.569, 6.86], [7.271, 3.165, 5.748], [0.441, 1.859, 8.969], [5.727, 7.959, 8.803], [9.401, 7.14, 5.691], [5.075, 1.674, 8.014], [9.167, 10.224, 19.328], [9.175, 10.85, 24.317], [2.146, 8.008, 19.198], [0.458, 10.712, 20.981], [5.674, 9.386, 22.924], [9.189, 6.52, 20.621], [2.174, 1.609, 22.737], [2.175, 4.135, 22.926], [7.425, 1.644, 24.693], [7.181, 9.456, 19.097], [2.205, 3.725, 15.62], [0.505, 5.45, 20.861], [7.424, 8.268, 23.214], [3.923, 6.894, 24.685], [5.579, 8.102, 19.133], [2.071, 10.463, 16.731], [2.175, 10.852, 24.319], [3.926, 9.702, 24.745], [9.173, 1.604, 22.734], [5.562, 1.385, 20.648], [7.475, 2.785, 20.939], [5.448, 6.486, 16.203], [3.863, 10.695, 20.772], [7.551, 7.994, 20.813], [7.362, 4.08, 19.296], [3.925, 1.644, 24.689], [2.175, 9.385, 22.926], [3.921, 7.915, 21.062], [5.675, 6.861, 22.732], [2.211, 6.591, 20.603], [3.924, 3.019, 23.218], [9.174, 4.13, 22.929], [5.675, 5.603, 24.314], [7.422, 4.454, 24.744], [3.923, 8.27, 23.216], [0.472, 3.993, 19.425], [7.424, 9.702, 24.74], [3.836, 9.228, 19.229], [3.945, 2.77, 21.117], [0.426, 4.451, 24.744], [7.349, 5.46, 20.804], [5.676, 10.853, 24.317], [9.176, 9.381, 22.926], [0.422, 6.892, 24.694], [9.127, 1.265, 20.708], [3.953, 5.388, 20.726], [9.178, 6.854, 22.733], [2.164, 1.365, 20.644], [2.169, 6.858, 22.735], [3.925, 4.453, 24.743], [5.705, 5.207, 18.904], [0.492, 9.244, 19.552], [0.424, 8.264, 23.219], [0.661, 1.502, 16.825], [5.682, 6.663, 20.531], [1.53, 8.855, 15.467], [0.425, 9.701, 24.745], [7.424, 6.895, 24.685], [3.583, 1.524, 17.22], [2.174, 5.602, 24.317], [7.423, 3.017, 23.219], [0.388, 7.959, 21.137], [5.465, 2.716, 19.122], [0.425, 3.016, 23.218], [5.674, 4.136, 22.923], [5.653, 0.672, 15.557], [2.009, 10.552, 18.964], [0.354, 2.725, 21.075], [5.677, 1.61, 22.737], [9.175, 5.601, 24.317], [0.422, 1.642, 24.689], [4.993, 4.212, 14.986], [2.538, 2.432, 14.339], [4.539, 10.038, 14.564], [3.822, 4.284, 17.482], [5.89, 7.258, 14.564], [4.124, 8.248, 14.801], [6.342, 9.087, 14.009], [7.76, 8.452, 17.408], [6.123, 4.495, 13.65], [5.555, 4.778, 16.706], [9.428, 8.062, 17.187], [3.66, 9.386, 17.254], [4.334, 10.262, 12.791], [5.542, 3.951, 12.029], [7.207, 3.02, 14.147], [7.581, 4.967, 16.969], [10.52, 9.636, 17.387], [0.179, 3.086, 15.727], [0.711, 4.179, 17.349], [8.191, 0.332, 14.454], [3.87, 3.988, 19.479], [9.414, 0.964, 17.584], [9.421, 6.756, 15.97], [2.296, 6.254, 16.439], [9.405, 2.322, 18.953], [5.278, 1.382, 17.354], [9.786, 7.542, 18.917], [9.588, 4.404, 15.11], [2.286, 2.849, 19.31], [5.494, 10.633, 18.882], [7.382, 1.772, 15.379], [9.166, 4.942, 19.239], [7.628, 0.567, 17.486], [0.79, 2.27, 14.161], [7.261, 10.765, 20.766], [5.28, 6.301, 13.303], [2.41, 7.414, 15.047]]}, "run_times": ["melt and quench of 2 cells with the learned potential PET-MAD, 64 runs (180 atoms): 2,387 to 5,662 s each on 4 vCPUs (AMD EPYC, Intel Xeon).", "r²SCAN relaxation, 128 runs (180 atoms): 97 to 650 s each on 16 vCPUs (AMD EPYC, Intel Xeon).", "HSE06 single point, 4 runs (180 atoms): 464 to 600 s each on 16 vCPUs (AMD EPYC)."]}